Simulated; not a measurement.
{"formula": "Zr3Zn", "space_group": "Pm-3n", "property": "surface energy and work function", "of": {"face": "(1 1 0)", "termination": "half a plane of Zn, with Zr at 0.97 Å beneath it as cut"}, "method": {"name": "r²SCAN on a slab", "program": "dft", "known_error": "In our r²SCAN tests, work functions were 0.2 eV too low on average and up to 0.7 (37 faces of 16 crystals), and five elements' mean surface energies within 21% of measurement; compounds' are untested."}, "notes": ["The surface stress is rough: in our test on one face of a metal, it went from 0.8 to 1.9 N/m with the mesh and the thickness.", "The cut leaves half of one plane on each side, and a face that ends in a whole plane can have very different values.", "The slab is bare and stoichiometric. A learned potential (PET-OMat) chose its cut and starting positions, from which r²SCAN relaxed it. A reconstruction may have been missed, and no other thickness was tried."], "structure": {"cell": {"a": 5.485}, "sites": [["Zr", "6c", 0.25, 0, 0.5], ["Zn", "2a", 0, 0, 0]], "relaxed_in": "r²SCAN", "starting_structure": "a calculated one from the Alexandria database", "slab": {"atoms": 24, "thickness_A": 11.6, "surface_cell": {"a": 5.49, "b": 7.76, "gamma": 90.0}}}, "values": {"surface_energy_J_per_m2": 1.9, "work_function_eV": 3.91, "tensile_surface_stress_averaged_over_directions_N_per_m": 1.4, "outer_atoms_move_out_from_slab_middle_A": {"Zn": -0.31}}, "ground_state": {"method": "r²SCAN", "program": "dft", "energy_above_hull_meV_per_atom": 37, "magnetic_order": "none"}, "notes_on_the_results": {"notes": ["The cut breaks 28.2 Zr–Zn (3.07 Å) and 23.5 Zr–Zr (2.74 to 3.36 Å) bonds per nm², for the two new faces together.", "Another cut of this face gives 1.91 J/m², as the mean of its two sides."]}, "run_times": {"this_property": ["The learned potential PET-OMat, first guess at the structure, which DFT may not use (8 atoms): 11 s on 4 vCPUs (AMD EPYC).", "The learned potential PET-OMat, screening and relaxations of candidate slabs, 3 runs (at most 112 atoms): from 38 s (1 face) to 2.5 min (8 faces) on 16 vCPUs (AMD EPYC), summing to 3.8 min.", "r²SCAN relaxation in a fixed cell, 5 runs (cell with vacuum): from 55 s (24 atoms, 49 k-points, 5 steps) to 67 s (24 atoms, 35 k-points, 6 steps) on 16 vCPUs (Intel Xeon), summing to 5.1 min.", "r²SCAN single point, 6 runs: from 19 s (16 atoms, 588 k-points) to 2.2 min (24 atoms, 100 k-points, cell with vacuum) on 16 vCPUs, summing to 6.1 min.", "r²SCAN single point, 3 runs (8 atoms): from 63 s (1,200 k-points) to 2.9 min (1,218 k-points) on 4 vCPUs (Intel Xeon), summing to 5.8 min.", "Together these used 4.4 vCPU-hours.", "These runs were for 5 cuts of its faces together."]}}